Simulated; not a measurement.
{"formula": "HfTiSi2O8", "space_group": "I-4m2", "property": "phonon spectrum", "method": {"name": "harmonic phonons by finite displacements in r²SCAN", "program": "The DFT code for the forces and phonopy 4.13 for the interpolation, with our own scripts for the force constants and sums", "known_error": "In our tests of r²SCAN on insulators without moments, the highest optical frequency at Γ, without any longitudinal shift, was typically 1.3% from the measured one (91 crystals) and the entropy at 298 K 1.2% (62), with nine in ten within about 6 and 4%, but one soft polar mode was 30% too low."}, "notes": ["The force constants are from frozen waves at 4 distinct wavevectors, on a superlattice that is at least 10 Å across.", "The LO–TO splitting is from Born charges and ε∞ found by perturbation theory with r²SCAN.", "The optical frequencies at Γ are without the shift of the longitudinal modes.", "The sums over the modes are given whether or not the crystal survives to each temperature, and leave out anharmonicity and thermal expansion.", "An instability between the calculated wavevectors could be missed, as could a weak one to a uniform strain.", "The Debye temperature is that of a Debye spectrum with the same mean frequency, and can lie far from the usual one, which rests on the sound waves.", "The dispersion's lines are in the reciprocal axes of the conventional cell, and run from Γ up to the wave that doubles the primitive cell. A point with * is interpolated, which is least sure for the lowest branches, and can make a real mode imaginary. At ζ = 0 the longitudinal modes have their shift for that direction.", "Wavevectors q are in the reciprocal axes of the conventional cell.", "The values leave out spin–orbit coupling.", "The remaining notes are on the crystal's structure and ground state.", "The gap in r²SCAN is typically 20 to 30% too narrow, by our tests."], "values": {"has_imaginary_modes": false, "highest_frequency_cm-1": 1138, "optical_frequencies_at_gamma_cm-1": [139, 190, 190, 191, 205, 205, 262, 266, 268, 268, 274, 346, 346, 378, 378, 412, 414, 420, 420, 421, 545, 545, 558, 579, 649, 852, 852, 924, 945, 952, 952, 1016, 1069], "highest_longitudinal_frequency_at_gamma_cm-1": 1129, "frequencies_at_zone_boundary_cm-1": {"q = (0, 0, 1)": [98, 98, 140, 188, 188, 212, 258, 258, 262, 287, 297, 297, 297, 300, 327, 332, 332, 353, 353, 367, 410, 410, 497, 523, 562, 562, 595, 651, 850, 850, 911, 956, 956, 993, 1029, 1119], "q = (1/2, 0, 1/2)": [105, 142, 156, 170, 176, 189, 195, 223, 262, 266, 294, 298, 306, 312, 335, 339, 349, 372, 387, 396, 459, 461, 480, 500, 519, 528, 626, 671, 857, 893, 906, 949, 962, 993, 1007, 1117], "q = (1/2, 1/2, 0)": [114, 145, 157, 182, 183, 201, 237, 244, 245, 259, 268, 287, 303, 314, 326, 339, 349, 356, 373, 376, 473, 490, 494, 501, 519, 535, 603, 656, 861, 917, 928, 973, 976, 997, 1036, 1059]}, "dispersion_cm-1": {"(ζ, 0, 0)": {"ζ = 0": [0, 0, 0, 139, 190, 191, 191, 205, 210, 262, 266, 268, 274, 343, 346, 376, 378, 409, 412, 414, 420, 421, 458, 545, 545, 558, 579, 649, 852, 924, 930, 945, 952, 1016, 1034, 1069], "ζ = 1/2*": [80, 106, 168, 168, 178, 212, 213, 240, 240, 260, 267, 288, 293, 318, 331, 346, 350, 365, 378, 387, 417, 472, 482, 524, 540, 556, 601, 654, 851, 903, 917, 953, 991, 997, 1017, 1089], "ζ = 1": [98, 98, 140, 188, 188, 212, 258, 258, 262, 287, 297, 297, 297, 300, 327, 332, 332, 353, 353, 367, 410, 410, 497, 523, 562, 562, 595, 651, 850, 850, 911, 956, 956, 993, 1029, 1119]}, "(ζ, ζ, 0)": {"ζ = 0": [0, 0, 0, 139, 190, 191, 191, 205, 210, 262, 266, 268, 274, 343, 346, 376, 378, 409, 412, 414, 420, 421, 458, 545, 545, 558, 579, 649, 852, 924, 930, 945, 952, 1016, 1034, 1069], "ζ = 1/4*": [79, 98, 130, 157, 169, 196, 208, 223, 232, 258, 271, 274, 287, 335, 335, 348, 365, 379, 386, 402, 453, 467, 471, 519, 530, 556, 594, 652, 856, 916, 934, 953, 967, 1003, 1040, 1065], "ζ = 1/2": [114, 145, 157, 182, 183, 201, 237, 244, 245, 259, 268, 287, 303, 314, 326, 339, 349, 356, 373, 376, 473, 490, 494, 501, 519, 535, 603, 656, 861, 917, 928, 973, 976, 997, 1036, 1059]}, "(0, 0, ζ)": {"ζ = 0": [0, 0, 0, 139, 190, 190, 191, 205, 205, 262, 266, 268, 268, 346, 346, 378, 378, 391, 412, 420, 420, 421, 458, 545, 545, 558, 605, 661, 852, 852, 924, 952, 952, 1002, 1016, 1129], "ζ = 1/2*": [98, 98, 166, 169, 169, 181, 194, 194, 256, 281, 282, 290, 290, 312, 331, 331, 389, 389, 390, 406, 438, 457, 457, 516, 516, 528, 615, 672, 857, 857, 918, 950, 950, 988, 1005, 1138], "ζ = 1": [98, 98, 140, 188, 188, 212, 258, 258, 262, 287, 297, 297, 297, 300, 327, 332, 332, 353, 353, 367, 410, 410, 497, 523, 562, 562, 595, 651, 850, 850, 911, 956, 956, 993, 1029, 1119]}}, "density_of_states": {"bin_width_cm-1": 100, "percent_of_modes": [1, 15, 19, 19, 10, 9, 5, 0, 5, 12, 4, 2]}, "mean_frequency_cm-1": 477, "mean_frequency_by_element_cm-1": {"Hf": 171, "Ti": 288, "Si": 595, "O": 510}, "debye_temperature_of_the_mean_frequency_K": 915, "widest_gap_cm-1": 178, "branch_groups": [{"branches": 26, "range_cm-1": [0, 562], "kinetic_energy_percent": {"O": 65, "Si": 13, "Hf": 11, "Ti": 11}}, {"branches": 1, "range_cm-1": [579, 638], "kinetic_energy_percent": {"O": 69, "Si": 27}}, {"branches": 1, "range_cm-1": [649, 672], "kinetic_energy_percent": {"O": 60, "Si": 35}}, {"branches": 7, "range_cm-1": [850, 1041], "kinetic_energy_percent": {"O": 75, "Si": 24}}, {"branches": 1, "range_cm-1": [1059, 1138], "kinetic_energy_percent": {"O": 65, "Si": 35}}], "zero_point_energy_meV_per_atom": 88.7, "vibrational_free_energy_meV_per_atom": {"50 K": 89, "100 K": 88, "200 K": 82, "298 K": 70, "600 K": 2, "1000 K": -141}, "vibrational_entropy_J_per_K_mol_atoms": {"50 K": 0.4, "100 K": 2.6, "200 K": 8.7, "298 K": 14.5, "600 K": 28.1, "1000 K": 39.8}, "isochoric_heat_capacity_J_per_K_mol_atoms": {"50 K": 1.3, "100 K": 5.5, "200 K": 12.5, "298 K": 16.5, "600 K": 21.8, "1000 K": 23.7}, "isochoric_specific_heat_at_298_K_J_per_g_K": 0.483, "mean_on_site_force_constant_N_per_m": {"Hf": 410, "Ti": 277, "Si": 732, "O": 322}, "rms_displacement_along_one_axis_at_298_K_Å": {"Hf": 0.05, "Ti": 0.058, "Si": 0.053, "O": 0.074}, "rms_displacement_along_one_axis_at_0_K_Å": {"Hf": 0.026, "Ti": 0.038, "Si": 0.038, "O": 0.054}, "rms_displacement_by_axis_at_298_K_Å": {"Hf": {"c": 0.05, "perpendicular to c": 0.05}, "Ti": {"c": 0.059, "perpendicular to c": 0.058}, "Si": {"c": 0.047, "perpendicular to c": 0.056}, "O": {"c": 0.065, "perpendicular to c": 0.077}}}, "structure": {"cell": {"a": 6.449, "c": 5.921}, "sites": [["Hf", "2a", 0, 0, 0], ["Ti", "2c", 0, 0.5, 0.25], ["Si", "2b", 0, 0, 0.5], ["Si", "2d", 0, 0.5, 0.75], ["O", "8i", 0.1911, 0, 0.6799], ["O", "8i", 0.3166, 0, 0.0649]], "relaxed_in": "r²SCAN", "starting_structure": "a calculated one from the Alexandria database"}, "ground_state": {"method": "r²SCAN", "program": "dft", "energy_above_hull_meV_per_atom": 79, "magnetic_order": "none"}, "notes_on_the_results": {"notes": ["The zone's boundary is listed only where a wave doubles the cell. The softest mode there has 66% of its kinetic energy on Hf, 13% on O and 11% on Ti, and moves the atoms mostly perpendicular to c. Hf moves furthest."]}, "run_times": {"this_property": ["r²SCAN single point, 17 runs (12 atoms, 6×6×6 k-mesh): 19 to 64 s each on 4 vCPUs (Intel Xeon), summing to 13 min.", "r²SCAN single point, 38 runs (24 atoms, 108 k-points): 9 to 39 s each on 16 vCPUs, summing to 17 min.", "r²SCAN DFPT permittivity and Born charges with their ground state (12 atoms, 72 k-points, further k-points of its own for the field's response): 19 s on 4 vCPUs (Intel Xeon).", "phonopy, phonon spectrum and thermal properties from given force constants (12 atoms): 6 s on 4 vCPUs (AMD EPYC).", "phonopy, phonon density of states from given force constants (12 atoms): 4 s on 4 vCPUs (AMD EPYC).", "phonopy, phonon dispersion from given force constants (12 atoms): 2 s on 4 vCPUs (AMD EPYC).", "Together these used 5.3 vCPU-hours."]}}